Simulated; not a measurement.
{"formula": "Pt5Zn2Ga", "space_group": "Pbam", "property": "electric field gradients and quadrupole couplings", "method": {"name": "r²SCAN", "program": "dft", "known_error": "These runs use's own PAW data, which differ from the ground state's."}, "notes": ["The gradients are for atoms at rest. Vzz is the tensor's principal value of largest size. A coupling is the size of eQVzz/h, for the isotope's tabulated quadrupole moment Q (Stone, IAEA, INDC(NDS)-0833, 2021). A site's number counts its element's sites in the structure's order.", "Spin–orbit coupling is left out, which can move the gradients at and beside Pt. In our tests it moved some heavy elements' by next to nothing, and Bi's in Bi₂Se₃ by over half."], "caution": "Some of these results are doubtful; see the notes after them.", "structure": {"cell": {"a": 5.456, "b": 10.687, "c": 4.004}, "sites": [["Pt", "2a", 0, 0, 0], ["Pt", "4g", 0.0634, 0.2615, 0], ["Pt", "4h", 0.2004, 0.6081, 0.5], ["Zn", "4h", 0.1833, 0.86, 0.5], ["Ga", "2c", 0, 0.5, 0]], "relaxed_in": "r²SCAN", "starting_structure": "a calculated one from the Alexandria database"}, "values": {"sites": {"Pt1": {"Vzz_1e21_V_per_m2": 12.8, "asymmetry": 0.43, "Vzz_axis": "at 52° to its shortest bond (to Zn)"}, "Pt2": {"Vzz_1e21_V_per_m2": -10.1, "asymmetry": 0.06, "Vzz_axis": "at 65° to its shortest bond (to Ga)"}, "Pt3": {"Vzz_1e21_V_per_m2": -8.84, "asymmetry": 0.99}, "Zn": {"Vzz_1e21_V_per_m2": 1.9, "asymmetry": 0.26, "isotope": "67Zn", "quadrupole_coupling_size_MHz": 5.6, "highest_NQR_line_MHz": 1.66}, "Ga": {"Vzz_1e21_V_per_m2": 5.86, "asymmetry": 0.41, "isotope": "69Ga", "quadrupole_coupling_size_MHz": 24.2, "highest_NQR_line_MHz": 12.5}}}, "ground_state": {"method": "r²SCAN", "program": "dft", "energy_above_hull_meV_per_atom": 0, "magnetic_order": "none"}, "notes_on_the_results": {"notes": ["By Löwdin's projections in the DFT code, Pt1's d orbitals hold 9.18 electrons, and dxy + dx²−y² − (dxz + dyz)/2 − dz² is −0.06, with z along the axis of Vzz; Pt2's d orbitals hold 9.17 electrons, and dxy + dx²−y² − (dxz + dyz)/2 − dz² is +0.07, with z along the axis of Vzz; Pt3's d orbitals hold 9.15 electrons, and dxy + dx²−y² − (dxz + dyz)/2 − dz² is +0.09, with z along the axis of Vzz. These counts move charge from anions to cations, so they compare only between sites with like neighbours, and to about 0.03 electron. A positive imbalance makes Vzz more positive, but uneven p orbitals, which aren't counted, often outweigh it.", "The gradient at Pt1, Pt2 and Pt3 is what is left of large parts that cancel.", "At Zn and Ga, a coarser mesh of k-points may change the gradient by up to a quarter, or by 0.04 × 10²¹ V/m² where it is small.", "We haven't compared a gradient at Pt1, Pt2 and Pt3 with measurement, so the known error doesn't cover it.", "Where the asymmetry is near 1, Vzz's sign and axis say little."]}, "run_times": {"this_property": ["r²SCAN single point with electric field gradients (16 atoms, 800 k-points): 3.6 min on 4 vCPUs (Intel Xeon).", "r²SCAN single point with electric field gradients on a coarser k-mesh as a check (16 atoms, 378 k-points): 46 s on 4 vCPUs (Intel Xeon).", "r²SCAN single point (16 atoms, 378 k-points): 17 s on 16 vCPUs (Intel Xeon).", "Together these used 22 vCPU-minutes."]}}